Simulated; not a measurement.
{"formula": "La10Sn3As3", "space_group": "P-62m", "property": "magnetic moments under pressure", "method": {"name": "r²SCAN, from cells of slightly less and more volume with the shape and atoms relaxed, at 0 K", "program": "dft", "known_error": "In our tests of r²SCAN on three strongly magnetic metals, the net moment's fall with pressure was within 12% of the measured one in two of them, but three times too small in YFe₂, and in 29 crystals whose d ln m/d ln V was 1 or more, another meta-GGA found no magnetic order in half, and typically differed by a factor of two in the rest."}, "notes": ["The values leave out spin–orbit coupling."], "caution": "The crystal's structure or ground state is in some doubt; see the notes after the results.", "structure": {"cell": {"a": 9.319, "c": 6.742}, "sites": [["La", "3f", 0.2545, 0, 0], ["La", "3g", 0.7504, 0, 0.5], ["La", "4h", "1/3", "2/3", 0.272], ["Sn", "3f", 0.6116, 0, 0], ["As", "3g", 0.3763, 0, 0.5]], "relaxed_in": "r²SCAN", "starting_structure": "a guess, made by putting other elements into a known structure and scaling its cell"}, "values": {"log_moment_slope_with_log_volume": 7.46, "hydrostatic_bulk_modulus_GPa": 54.3}, "ground_state": {"method": "r²SCAN", "program": "dft", "energy_above_hull_meV_per_atom": 78, "magnetic_order": "ferromagnetic", "kind_of_order_is_decided_in_this_method": false}, "notes_on_the_results": {"notes": ["With 2% less and more volume (steps of 0.02 in ln V), and the shape and atoms relaxed, in the same magnetic order, the pressure changes by +1.13 and −1.04 GPa, which is a bulk modulus of 54.3 GPa. Each 1% of volume changes a by 0.27% and c by 0.46%.", "The integral of the spin density's size, which is 0.08 μB per atom, changes by −13.11% when squeezed and by +16.72% when stretched, so d ln m/d ln V is 7.46. The net moment changes by −0.106 and +0.146 μB per formula unit.", "The remaining notes are on the crystal's structure and ground state.", "The magnetic order is undecided, since the lowest states are too close to rank with confidence. DFT often gives a metal weak moments that the real one lacks, so this one's may not be real."]}, "run_times": {"this_property": ["r²SCAN relaxation in a fixed cell, 7 runs (16 atoms, 216 k-points, spin-polarised): from 6.0 min (4 steps) to 11 min (5 steps) on 16 vCPUs (Intel Xeon), summing to 57 min."]}}